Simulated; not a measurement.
{"fragment": "Al(C2H5)F", "formula": "AlC2H5F", "face": "D0₂₃-ZrAl₃(110)", "about": "Part of a network of reactions for the thermal atomic layer deposition of ZrAl3 on itself. The slab was cut from the crystal at rev-vdW-DF2's lattice (a = 4.007, c = 17.296 Å), and is 8.6 Å thick, with its lowest 57% of atoms held and Al outermost. In rev-vdW-DF2 it had the lowest surface energy of 26 endings of 5 low-index faces that aren't polar, each in its smallest cell, at chemical potentials midway between those of the film's equilibria with its two neighbouring solids. In rev-vdW-DF2's tests of this slab with Cl, CO and an adatom, a finer k-mesh than the energies' moved an energy of adsorption by up to 0.03 eV (1.9%), a wider cell (where the site was the same) by 0.01 eV (0.7%), and more held layers by 0.05 eV (3.6%), where the percentages are of those energies' mean size. The film is taken to be this form of the crystal, though it may grow in another, or be amorphous.", "method": "Plane-wave PAW DFT. rev-vdW-DF2 made the structures and vibrations, from starts that learned potentials proposed, and r²SCAN+rVV10, optB88-vdW and RPBE are single points on those structures. optB88-vdW is close kin to rev-vdW-DF2, so their agreement shows little, and RPBE has no dispersion, so it binds large fragments too weakly. A star marks what is adsorbed. Each fragment is alone in its cell on a clean face, where a film that grows is crowded and rough. Energies are electronic, with no zero-point energy unless they say so. The slab is Al66Zr18, with its lowest 48 atoms held, in a cell of 1.47 nm² by 27.5 Å, with a dipole correction. Its k-mesh is 2×2 shifted for structures and 3×3 shifted for energies, which are extrapolated from a Gaussian smearing of 0.2 eV. Each energy had a search for lower electronic states. rev-vdW-DF2's also tested for a magnet, and the other methods have spin only where it found one. Free molecules and solids were relaxed in rev-vdW-DF2 too, in cells and meshes of their own, and each method has one cutoff for them and the slab. Atoms count as bonded within 1.22 times the sum of their covalent radii plus 0.1 Å, and hollows of different stacking aren't told apart. Wavenumbers are with the slab held still, so by the reduced mass the stretch of a bond to one of its atoms is too low, by up to about half where that atom is much the lighter.", "search": "The learned potential PET-MAD relaxed 112 starts, which were made by docking it at random sites. It then tried 64 changes to the lowest. Another learned potential relaxed 144 more starts. DFT relaxed 5 of the proposed structures.", "known_errors": ["Against 9 binding energies of H, O and small molecules on Ru, Rh and Ir, derived from measurements, the mean absolute error was 0.33 eV (29% of the mean size) in rev-vdW-DF2, 0.49 (43%) in r²SCAN+rVV10, 0.33 (29%) in optB88-vdW and 0.29 (25%) in RPBE. In rev-vdW-DF2, all of them were too strong. RPBE's error is mostly that of NH₃ and two alkanes, which it binds too weakly or not at all. In rev-vdW-DF2, 7 differences between them of over 0.2 eV (0.61 on average) were 25% off, and 100% had the right sign. So rev-vdW-DF2 missed our pass mark (0.2 eV and 25%, with differences under 50% off and 85% right in sign). Trends between faces are barely tested. No measured case had a halogen, a precursor or a large ligand, or was on Mo or a compound.", "In all 26 whole reactions that were checked against tabulated enthalpies (of metal halides, carbonyls and RuO₄), all four methods put the way from the gaseous precursor to the film too far uphill, by a mean 1.6 to 1.9 eV a molecule (47% to 57% of the mean size). Their spread doesn't show this error, and how it's shared among the steps is unknown.", "A random 75 early fragments were searched again, about three times as hard and from another seed. In rev-vdW-DF2 that found a state over 0.1 eV lower (3% of a mean formation energy) in 6 of them, by at most 0.8 eV. The larger ones among them had had about 50 to 65 starts on PET-MAD, where later ones have 112."], "first_starts_that_became_something_else_on_PET-MAD": {"Al(C2H5)* + F*": 1}, "formation_energy_eV": {"reaction": "Al(solid) + 2 CH4(g) + HF(g) → Al(C2H5)F* + 2 H2(g)", "rev-vdW-DF2": -1.19, "r²SCAN+rVV10": -1.16, "optB88-vdW": -1.39, "RPBE": -0.43, "range": "0.96 eV, 92% of their mean size (0.23 eV without RPBE)", "signs": "agree"}, "in_rev-vdW-DF2": {"bonded": "Al to 4 Al and 1 Zr; F to 1 Al", "bonds_to_the_slab_Å": {"Al1–Zr(s)": [2.8], "Al1–Al(s)": [2.84, 2.96, 3.01, 3.16], "F9–Al(s)": [1.88]}, "own_bonds_Å": {"Al1–C2": 1.98, "C2–H3": 1.1, "C2–H4": 1.1, "C2–C5": 1.54, "C5–H6": 1.1, "C5–H7": 1.1, "C5–H8": 1.1, "Al1–F9": 1.87}, "bader_charge_e": -0.55, "bader_charges_e": {"Al1": 1.15, "C2": -0.67, "H3": -0.01, "H4": -0.02, "C5": 0.03, "H6": -0.01, "H7": -0.03, "H8": -0.02, "F9": -0.98}, "work_function_eV": {"clean": 4.21, "with_it": 4.24}, "d_band_centre_of_the_bonded_atoms_when_clean_eV": 1.24, "largest_move_of_a_slab_atom_Å": 0.18, "poses_and_their_eV_above_it_on_the_structures_mesh": [["Al to 3 Al and 1 Zr; F to 1 Al", 0.0], ["Al to 4 Al and 1 Zr; F to 1 Al", 0.0], ["Al to 4 Al and 1 Zr; F to 1 Al", 0.02], ["Al to 3 Al and 1 Zr; F to 1 Al", 0.03]], "structure_Å": "Al1 0.00 0.00 1.30; C2 0.32 0.82 3.06; H3 0.15 0.06 3.84; H4 -0.43 1.61 3.24; C5 1.74 1.42 3.20; H6 1.89 1.90 4.18; H7 1.93 2.18 2.43; H8 2.52 0.65 3.09; F9 0.12 -1.84 1.60; Zr(s) -0.16 0.29 -1.49; Al(s) -0.69 2.79 -0.01; Al(s) -2.65 0.72 0.04; Al(s) 2.46 -0.23 -0.33; Al(s) 0.38 -2.41 -0.17"}, "run_times": ["a search for a fragment's poses with the learned potential PET-MAD (93 atoms): 856 s on 16 vCPUs (AMD EPYC).", "relaxations with a learned potential, and not DFT (93 atoms): 45 s on one shared H100.", "rev-vdW-DF2 relaxation of a slab, 6 runs (84 to 93 atoms): 34 to 504 s each on 16 vCPUs (Intel Xeon).", "rev-vdW-DF2 single point on a slab, with a search for lower electronic states, 4 runs (84 to 93 atoms): 20 to 387 s each on 16 vCPUs (AMD EPYC, Intel Xeon).", "r²SCAN+rVV10 single point on a slab, with a search for lower electronic states, 2 runs (84 to 93 atoms): 112 to 146 s each on 16 vCPUs (AMD EPYC).", "optB88-vdW single point on a slab, with a search for lower electronic states, 2 runs (84 to 93 atoms): 58 to 71 s each on 16 vCPUs (AMD EPYC).", "RPBE single point on a slab, with a search for lower electronic states, 2 runs (84 to 93 atoms): 30 to 44 s each on 16 vCPUs (AMD EPYC, Intel Xeon).", "rev-vdW-DF2 force constants of an adsorbate by finite differences in the DFT code, 2 runs (93 atoms): 455 to 826 s each on 16 vCPUs (Intel Xeon)."]}